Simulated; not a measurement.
{"formula": "Sr2GaAlSe5", "space_group": "Cmc2_1", "property": "doping limits", "method": {"name": "r²SCAN+rVV10 supercells of the charged native defects, at one k-point, corrected for their size, and set against HSE06's band edges", "program": "VASP 6.6.1, with our DFT code for the band edges and the permittivity, and pydefect 0.10.1 for the correction", "known_error": "Where two crystals' limits differed by 0.75 eV or more, the one with the lower value had reached the higher measured carrier density in 26 of 26 p-type pairs, mostly against three oxides, and 36 of 47 n-type ones, and in wide gaps the limits can be too hopeful by 0.7 eV or more."}, "notes": ["A limit is the Fermi level at which the first of these native defects costs nothing, and says nothing of whether a dopant dissolves or is shallow.", "The remaining notes are on the crystal's structure and ground state.", "The gap in r²SCAN+rVV10 is typically 20 to 30% too narrow, by our tests."], "caution": "Some of these results are doubtful; see the notes after them.", "structure": {"cell": {"a": 3.889, "b": 18.713, "c": 12.404}, "sites": [["Sr", "4a", 0, 0.1156, 0], ["Sr", "4a", 0, 0.1231, 0.3794], ["Ga", "4a", 0, 0.4371, 0.2329], ["Al", "4a", 0, 0.2265, 0.6575], ["Se", "4a", 0, 0.0429, 0.6222], ["Se", "4a", 0, 0.2835, 0.0216], ["Se", "4a", 0, 0.3114, 0.2926], ["Se", "4a", 0, 0.3525, 0.687], ["Se", "4a", 0, 0.4956, 0.4007]], "relaxed_in": "r²SCAN+rVV10", "starting_structure": "a calculated one from the Alexandria database"}, "values": {"host_band_gap_eV": 2.27, "p_type_limit_above_valence_band_eV": null, "n_type_limit_below_conduction_band_eV": 0.25, "growth_for_these_limits": "the best for each doping"}, "ground_state": {"method": "r²SCAN+rVV10", "program": "our DFT code", "energy_above_hull_meV_per_atom": 67, "magnetic_order": "none"}, "notes_on_the_results": {"notes": ["The limits are from vacancies of Sr, Ga, Al and Se; interstitial Sr, Ga, Al and Se; the antisites Se on Sr, Se on Ga, Se on Al, Sr on Se, Ga on Se, Ga on Sr, Al on Se, Al on Sr, Sr on Ga and Ga on Al. Of the sites of Se, only three were calculated. Net charges are in brackets, with any spin. With its electrons paired, each is taken at its usual charges, or, if it has none, at growing charges of both signs, up to one that is too great for it, and beyond 4 only as far as its ions' full charges lead. Unpaired electrons are tried where one of those states has a level for them. A listed state needn't be the defect's stable one anywhere in the gap, and at a high charge may include carriers that the host traps beside it. The supercell has 54 atoms, and its images lie 11.0 Å apart. There, at one mean-value k-point, away from Γ, VASP relaxed 170 defect structures with PBEsol, and then, with r²SCAN+rVV10, each defect's best at each charge that it held. A relaxation stops, often at its first step in the second functional, once it is predicted to gain under 4 meV more in the first or 8 meV in the second, and that gain is counted. One that runs out of steps may have up to 50 meV left. The size correction (after Kumagai and Oba) uses a static permittivity of 12.5 to 16.3 by axis.", "Aligned by the mean electrostatic potential, HSE06's valence-band top lies 0.32 eV below r²SCAN+rVV10's, and its conduction-band bottom 0.17 eV above r²SCAN+rVV10's, whose gap is 1.77 eV with the supercell's settings. The chemical potentials are bounded by the crystal's competing phases, calculated in our DFT code with r²SCAN+rVV10 at 0 K. Any lower form of its own formula is ignored. These energies put the crystal 67 meV per atom above its competing phases of other formulas, so it is taken as level with them, which narrows the chemical potentials' range or fixes them. No growth is in equilibrium with so unstable a crystal. Its own atoms' chemical potentials are on average 0.07 eV higher than those that are used, and one element's may be many times that, which could shift a limit either way.", "p-type limit: not settled, since the whole cell rearranged around Ga on Se (5+) and one form of Al on Se (5+), which might pin first. The structures that did settle put it at −0.06 eV or more, counted from the valence-band top into the gap. Only with the Fermi level at that value would the Se vacancy (2+) and Se on Ga (3+) cost nothing. This is with chemical potentials, counted from the elements at 0 K, of −4.55 eV for Sr, −1.59 eV for Ga, −2.41 eV for Al and −0.23 eV for Se, in equilibrium with solid SrSe from the Materials Project, solid SrAl₂Se₄ from the Materials Project and solid SrGa₂Se₄ from OQMD. The limit depends on how stable solid SrGa₂Se₄ really is, for which only a predicted structure was used.", "In that growth, with the Fermi level at the valence-band top, the formation energies, in the order in which the donors would pin it, are 0.11 eV for the Se vacancy (2+), 0.17 eV for Se on Ga (3+), 0.22 eV for Se on Al (+), 0.82 eV for interstitial Ga (3+), 0.90 eV for interstitial Al (3+), 0.69 eV for Se on Ga (2+, spin 1/2), 1.09 eV for Se on Sr (3+, spin 1/2), 1.68 eV for Sr on Se (4+), 2.22 eV for Al on Se (5+), 1.10 eV for Se on Sr (2+), 1.74 eV for Ga on Se (3+), 0.58 eV for Al on Sr (+), 2.16 eV for Al on Se (3+), 0.76 eV for Ga on Sr (+), 3.12 eV for Al on Se (4+, spin 1/2), 2.48 eV for Sr on Se (3+, spin 1/2), 1.69 eV for interstitial Ga (2+, spin 1/2), 2.23 eV for interstitial Al (2+, spin 1/2), 1.16 eV for Se on Sr (+, spin 1/2), 1.21 eV for Se on Ga (+), 2.66 eV for Ga on Se (2+, spin 1/2), 2.80 eV for interstitial Sr (2+), 3.20 eV for Al on Se (2+, spin 1/2), 3.29 eV for Sr on Se (2+), 1.81 eV for the Se vacancy (+, spin 1/2), 2.61 eV for interstitial Ga (+), 2.85 eV for Ga on Se (+), 4.13 eV for Al on Se (+) and 4.56 eV for interstitial Sr (+, spin 1/2). Where a defect costs more at a greater charge, by these energies it never takes that charge with the Fermi level in the gap. Around the Se vacancy (2+), its 2 nearest Al (at first 2.58 Å away) move about 0.45 Å outwards.", "n-type limit: 0.25 eV, counted from the conduction-band bottom into the gap. With the Fermi level there, the Sr vacancy (2−) costs nothing. By HSE06's edges that is too near the edge to tell whether n-type doping is hindered. This is with chemical potentials, counted from the elements at 0 K, of −3.61 eV for Sr, −0.19 eV for Ga, −1.00 eV for Al and −1.16 eV for Se, in equilibrium with solid SrSe from the Materials Project, solid SrAl₂Se₄ from the Materials Project, solid SrGa₂Se₄ from OQMD and solid GaSe from the Materials Project. The limit depends on how stable solid SrGa₂Se₄ really is, for which only a predicted structure was used.", "In that growth, with the Fermi level at the conduction-band bottom, the formation energies, in the order in which the acceptors would pin it, are −0.50 eV for the Sr vacancy (2−), −0.15 eV for Ga on Al (−, spin 1/2), −0.33 eV for the Al vacancy (3−), −0.10 eV for Ga on Al (2−), 0.16 eV for the Ga vacancy (3−), 0.07 eV for Ga on Sr (−), 0.61 eV for the Al vacancy (2−, spin 1/2), 1.86 eV for Se on Sr (4−), 1.00 eV for the Ga vacancy (2−, spin 1/2), 1.72 eV for Se on Sr (3−, spin 1/2), 2.20 eV for Ga on Se (3−), 1.50 eV for Se on Sr (2−), 1.77 eV for the Se vacancy (2−), 1.88 eV for Ga on Se (2−, spin 1/2), 2.26 eV for interstitial Se (2−), 3.77 eV for Al on Se (3−), 1.52 eV for the Sr vacancy (−, spin 1/2), 1.67 eV for Ga on Se (−), 3.38 eV for Al on Se (2−, spin 1/2), 6.88 eV for Sr on Se (4−), 1.74 eV for the Se vacancy (−, spin 1/2), 1.92 eV for Sr on Ga (−), 6.33 eV for Sr on Se (3−, spin 1/2), 2.40 eV for Se on Sr (−, spin 1/2), 2.40 eV for interstitial Se (−, spin 1/2) and 3.16 eV for Al on Se (−). Where a defect costs more at a greater charge, by these energies it never takes that charge with the Fermi level in the gap. For Sr on Se (2−) and Sr on Se (−) there is only a rough estimate from PBEsol, by which each would pin the Fermi level later. Around the Sr vacancy (2−), its 8 nearest Se (at first 3.08 to 3.50 Å away) move by up to 0.5 Å outwards.", "Se on Sr (4+), Se on Al (3+), Se on Al (2+), Ga on Sr (2+) and Al on Sr (2+) are left out, since each doesn't hold that charge here, and takes electrons from the valence band or from distant atoms. Whether a defect holds a charge was tested only in PBEsol or r²SCAN, so a state that is left out might be held with the Fermi level between r²SCAN's band edge and HSE06's. A hole or an electron in a wide orbital that is made of a band's own states is taken to move with that band's edge from r²SCAN to HSE06. The formation energies above include that change, which is 0.32 eV for the Sr vacancy (−, spin 1/2)."]}, "run_times": {"this_property": ["Our DFT code, r²SCAN single point, 2 runs (18 atoms): 13 s (20 k-points) and 39 s (80 k-points) on 4 vCPUs (AMD EPYC).", "Our DFT code, r²SCAN single point with band energies (18 atoms, 20 k-points, bands at 48 k-points): 17 s on 16 vCPUs (AMD EPYC).", "Our DFT code, r²SCAN single point with band energies, 2 runs (18 atoms): 20 s (20 k-points, bands at 8 k-points) and 31 s (81 k-points, bands at 4 k-points) on 4 vCPUs (AMD EPYC).", "Our DFT code, HSE06 single point with band energies (18 atoms, 20 k-points, bands at 1 k-point): 3.3 min on 16 vCPUs (AMD EPYC).", "Our DFT code, r²SCAN DFPT Γ-point phonons, permittivity and Born charges with their ground state (18 atoms, 40 k-points, further k-points of its own for the field's response): 2.8 min on 16 vCPUs (AMD EPYC).", "pydefect, finite-size charge corrections, 226 runs: 2 to 4 s each on 4 vCPUs, summing to 9.9 min.", "Its runs, timed or not, include those on the perfect crystal, and any on an element, but not those behind its hull of competing phases."]}}